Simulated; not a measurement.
{"formula": "La2MgZnTe5", "space_group": "Cmc2_1", "property": "point defect", "of": {"defect": "Zr on La's site", "site": ["La", "4a", 0, 0.1307, 0.3839]}, "method": {"name": "r²SCAN+rVV10 supercell at one k-point, searched from several starting structures in PBEsol, corrected for its size, and set against HSE06's band edges", "program": "VASP 6.6.1, with our DFT code for the band edges and the permittivity, our DFT code for the search for higher spins, and pydefect 0.10.1 for the correction"}, "notes": ["Charges from +1 to −1 were calculated, in a supercell of 54 atoms whose images lie 11.5 Å apart. There, at one mean-value k-point, away from Γ, VASP relaxed twelve defect structures with PBEsol, and then, with r²SCAN+rVV10, the best at each charge that the defect held. A relaxation stops, often at its first step in the second functional, once it is predicted to gain under 4 meV more in the first or 8 meV in the second, and that gain is counted. One that runs out of steps may have up to 50 meV left. The size correction (after Kumagai and Oba) uses a static permittivity of 19 to 20 by axis. Of two sites it is on the one that is lowest at a charge of +1, by 0.04 eV in PBEsol. Its other charges were started only there, and on another site its levels may differ.", "Only the nearest neighbours are listed, so longer bonds may be left out.", "The remaining notes are on the crystal's structure and ground state.", "Without spin–orbit coupling, a narrow gap in r²SCAN+rVV10 of a compound of Sb, Te, Hg or Tl can be too wide as well as too narrow.", "With spin–orbit coupling a gap in r²SCAN+rVV10 is usually too narrow, so it needn't be nearer the real one than the gap without."], "values": {"host_band_gap_eV": 1.37, "stable_charges": [1, 0], "transition_levels": [{"charges": "+1/0", "above_valence_band_eV": 0.98, "below_conduction_band_eV": 0.39}], "formation_energy_with_fermi_level_at_valence_band_top_eV": {"+1": 0.42, "0": 1.4, "-1": 3.02}, "formation_energy_with_fermi_level_in_mid_gap_eV": 1.1, "growth_for_these_energies": {"favours_the_defect": "most", "chemical_potentials_from_elements_at_0_K_eV": {"Zr": -1.23, "La": -3.22}, "in_equilibrium_with": ["the phases into which the crystal would decompose, in its place", "solid La₂Te₃ (structure by analogy)", "solid ZnTe from the Materials Project", "solid Zr₅Zn₃₉ from the Materials Project", "solid La₂ZrTe₅ (structure by analogy)"]}, "unpaired_electrons": {"+1": 0, "0": 1}, "capture_of_a_carrier": {"charge_before": 0, "captures": "hole", "zero_phonon_line_eV": 0.98, "relaxation_energy_eV": 0.21, "mean_phonon_energy_meV": 16, "huang_rhys_factor": null, "classical_barrier_to_nonradiative_capture_eV": null, "emission_peak_if_radiative_eV": 0.77, "emission_width_at_300_K_eV": 0.25}}, "structure": {"cell": {"a": 4.366, "b": 19.011, "c": 12.95}, "sites": [["La", "4a", 0, 0.1132, 0], ["La", "4a", 0, 0.1307, 0.3839], ["Mg", "4a", 0, 0.2025, 0.6738], ["Zn", "4a", 0, 0.4367, 0.2318], ["Te", "4a", 0, 0.0468, 0.6246], ["Te", "4a", 0, 0.2861, 0.0231], ["Te", "4a", 0, 0.3103, 0.3335], ["Te", "4a", 0, 0.3544, 0.688], ["Te", "4a", 0, 0.4977, 0.9078]], "relaxed_in": "r²SCAN+rVV10", "starting_structure": "a calculated one from the Alexandria database"}, "ground_state": {"method": "r²SCAN+rVV10", "program": "our DFT code", "energy_above_hull_meV_per_atom": 21, "magnetic_order": "none"}, "notes_on_the_results": {"notes": ["Aligned by the mean electrostatic potential, HSE06's valence-band top lies 0.24 eV below r²SCAN+rVV10's, and its conduction-band bottom 0.07 eV above r²SCAN+rVV10's, whose gap is 1.06 eV with the supercell's settings. These values leave out spin–orbit coupling, which narrows the ground state's gap by 0.20 eV. Unless it is said below, a deep level stays put while those edges move, so its depth changes by that edge's shift.", "No negative state was found to be stable in the gap (though the crossing (0/−1) lies only 0.25 eV inside the conduction band).", "At a charge of +1, it has 8 Te at 3.02 to 3.40 Å, where La had 8 Te at 3.24 to 3.50 Å. At a charge of 0, with one unpaired electron and 85% of the atoms' spin on one Zr, it has 8 Te at 3.08 to 3.41 Å, where La had 8 Te at 3.24 to 3.50 Å.", "These energies put the crystal 21 meV per atom above its competing phases of other formulas, which is within the functional's error, so it is taken as level with them, which narrows the chemical potentials' range or fixes them.", "Where a closed shell's last filled and first empty orbitals lay close in energy and were at least partly localised, our DFT code relaxed it in r²SCAN+rVV10 both without spin and as a triplet. For the charge of −1, where they lay 0.26 eV apart, the triplet was then relaxed in VASP too, and there it lies 0.23 eV lower than the closed shell, and so takes its place. No state with opposed spins and no net moment was sought.", "At a charge of 0 the defect can capture a hole from the valence-band top, which frees 0.98 eV. The atoms then move, by 2.5 amu^½ Å in mass-weighted distance, and give 0.21 eV to phonons, so the emission peaks at 0.77 eV. Of that relaxation, 0.08 eV is the correction for the cell's size, mostly for the ions' polarisation beyond it. The motion and its forces are only those within the cell. By the forces that set off that motion, the phonons' mean energy is 16 meV. That makes the band 0.14 eV wide at half its height in the cold, and 0.25 eV at 300 K. The classical barrier to capture and the Huang–Rhys factor are too sensitive to the small forces that were left on the initial structure to be given. Any error in HSE06's gap passes into these energies. Stiff modes rule the phonons' mean energy, so a Huang–Rhys factor made from it would be a lower bound. This isn't the light of a transition within Zr's own d or f shells, which wasn't calculated. In our tests in GaN, this method's emission peaks were 0.15 to 0.9 eV too low.", "Where Zr has a partly filled d or f shell, its levels are less sure, since r²SCAN misplaces such a shell. Much of the conduction-band bottom lies on La, whose 4f levels r²SCAN+rVV10 misplaces, so the defect's levels are less sure than usual. At a charge of −1 the extra electrons spread widely from each of the search's usual starting structures that settled in PBEsol, whose conduction band lies too low. So four distorted starting structures were relaxed again at a k-point where that band lies 0.11 eV higher. The lowest structure that kept those electrons localised was relaxed in r²SCAN+rVV10 at the usual k-point, and kept them there too."], "on_the_method": {"known_error": "Twenty donors' levels were 0.15 eV from measured ones on average, but the seven deeper than 0.1 eV were 0.4 off and the worst 1.4; formation energies were 0.5 eV off for Schottky and Frenkel pairs, nearly all in halides, and a like calculation of neutral oxygen vacancies was 0.8 eV off."}}, "run_times": {"this_property": ["Our DFT code, r²SCAN single point, 2 runs (18 atoms): 21 s (20 k-points) and 51 s (80 k-points) on 4 vCPUs (AMD EPYC).", "Our DFT code, r²SCAN single point with band energies (18 atoms, 20 k-points, bands at 48 k-points): 22 s on 16 vCPUs (AMD EPYC).", "Our DFT code, r²SCAN single point with band energies, 2 runs (18 atoms): 28 s (60 k-points, bands at 4 k-points) and 34 s (20 k-points, bands at 16 k-points) on 4 vCPUs (AMD EPYC).", "Our DFT code, HSE06 single point with band energies (18 atoms, 48 k-points, bands at 1 k-point): 13 min on 32 vCPUs (AMD EPYC).", "Our DFT code, r²SCAN DFPT Γ-point phonons, permittivity and Born charges with their ground state (18 atoms, 81 k-points, further k-points of its own for the field's response): 5.0 min on 16 vCPUs (AMD EPYC).", "pydefect, finite-size charge corrections, 22 runs: 2 to 4 s each on 4 vCPUs, summing to 52 s.", "Our DFT code, r²SCAN+rVV10 relaxation of a supercell's atoms, to compare its spins, 2 runs (54 atoms, 1 k-point): 43 s (2 steps) and 12 min (spin-polarised, 7 steps) on 4 vCPUs.", "Its runs, timed or not, include those on the perfect crystal, and any on an element, but not those behind its hull of competing phases."]}}